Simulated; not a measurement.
{"subject": "Diffusion of one Cu adatom at a close-packed step, with Mn in every second site of its edge, of Cu(100)", "series": ["Cu adatoms at a close-packed step of Cu(100), with a solute in its edge, in which the solute changes"], "substrate": "The cell has Cu₇₈Mn₂ and one adatom, in 10.08 × 11.55 Å at 84°, and is 22.9 Å high. It was cut from the fcc crystal (a = 3.564 Å in PBEsol), with close-packed rows along x, and its lowest 40 atoms are held. The slab is the vicinal (9 1 1) face, whose straight steps have no kinks and lie only four or five rows apart. The added element's arrangement is a chosen model, and wasn't compared with others, such as mixed, clustered or misfitted ones. In PBEsol the slab's moments of over 0.3 μB are of both signs. The clean slab was relaxed in each semilocal method, also from one random shake, which found nothing lower by over 0.02 eV. No other reconstruction was tried, whatever the real face does.", "method": {"PBEsol": "Plane-wave PAW in the DFT code, with a cutoff of 420 eV (the middle of a smooth one), 3 × 3 k-points centred on Γ, Gaussian smearing of 0.15 eV extrapolated to zero, and a dipole correction. Spin is collinear, with a free moment. Each site and saddle is converged to 0.03 eV/Å on DFT's own forces, and each saddle's DFT curvature along its path is negative or nearly zero, unless a doubt says otherwise. Forces had an SCF tolerance of 1e-6 eV an atom, which is looser than the default. Each energy had the default, and the program's search for lower electronic states. In a magnetic slab that search keeps the order of the slab's moments.", "r²SCAN+rVV10": "Converged in the same way at its own lattice constant (-0.1%), with a cutoff of 510 eV. Its points began at PBEsol's, and it had no search of its own for other sites or paths.", "RPBE": "Converged in the same way at its own lattice constant (+3.1%), with a cutoff of 420 eV. Its points began at PBEsol's, and it had no search of its own for other sites or paths.", "search": "The learned potential PET-OMat-S v1.0.0, corrected to this case's 89 PBEsol points, proposed the structures. From 43 unlike places it found 15 sites and traced 25 paths between sites, and 4 exchanges with one surface atom, of which DFT followed the lowest if it came within about 0.6 eV of the hops. Every energy here is DFT's, but which sites a saddle joins, and the stability of each point in other directions, rest on that corrected potential.", "left_out": "The energies have no zero-point or thermal part, and no spin–orbit coupling. The cell is neutral, and the surface has no defects but those named."}, "known_errors": ["Against 5 measured barriers along steps, r²SCAN+rVV10's median error is 35% (0.27 eV), and against 10 measured Ehrlich–Schwoebel barriers it is 0.15 eV (120% of their mean size), with 0.68 eV the worst. PBEsol's are 39% and 136%, and RPBE's 30% and 98%. Always guessing the median measured value would err by 18% and 0.05 eV (44%), so both miss our marks. It was noticed afterwards that one measured descent probably counts from a trap at the step's brink. Counted so, r²SCAN+rVV10's median error falls to 0.10 eV (85%), which still misses. Real steps have kinks, at which descent can be easier. On flat faces, mostly of metals, r²SCAN+rVV10's barriers have a median error of 26% against 87 measurements, which misses our mark of 20%.", "Against 26 measured adsorption energies of metal atoms, nearly all on metals, r²SCAN+rVV10's median error is 26% (0.53 eV; always guessing the measured median gives 15%), and it binds too strongly in 21. That misses our mark of 10%.", "A harder search from other starts, begun on another potential, was made for 7 random cases of this sort (1 slower one had not ended, and may do worse). It changed none of 27 barriers by over 0.03 eV, and 1 more had a value in only one of the searches. Rearranged structures are only met by chance, and it met one over 0.1 eV below the usual search's lowest in none of those cases.", "In 4 random cases at steps, one more layer with a finer k-mesh and more vacuum changed barriers by a mean of 0.02 eV (4% of their mean size) and at most 0.05 eV, and adsorption energies by a mean of 0.01 eV (1% or less of their mean size) and at most 0.01 eV. It changed one case's Ehrlich–Schwoebel barriers by more, from +0.09 to -0.06 eV by a hop, and from -0.07 to -0.16 by exchange. Wider terraces weren't tried. "], "meanings": "An adsorption energy is from the clean slab and the free atom, and is negative where the atom binds. The terrace's hop runs along the step, between the first and second rows behind the edge's own. A barrier for descending counts from the lowest site at the brink, or from the terrace's if the brink has none. An Ehrlich–Schwoebel barrier is the descent's saddle less that of the terrace's hop. In an exchange the adatom takes the place of an atom of the edge, and pushes it out to the step's foot. Exchange on the terrace and along the foot isn't covered, though on some (100) faces it is the terrace's easier move.", "energies_eV": {"barrier for hopping on the terrace": {"PBEsol": 0.643, "r²SCAN+rVV10": 0.638, "RPBE": 0.519}, "barrier for hopping along the step's foot": {"PBEsol": 0.412, "r²SCAN+rVV10": 0.461, "RPBE": 0.319}, "barrier for descending by a hop": {"PBEsol": 0.827, "r²SCAN+rVV10": 0.825, "RPBE": 0.588}, "Ehrlich–Schwoebel barrier, by a hop": {"PBEsol": 0.189, "r²SCAN+rVV10": 0.248, "RPBE": 0.044}, "barrier for descending by exchange": {"PBEsol": 0.501, "r²SCAN+rVV10": 0.452, "RPBE": 0.427}, "Ehrlich–Schwoebel barrier, by exchange": {"PBEsol": -0.137, "r²SCAN+rVV10": -0.124, "RPBE": -0.117}, "energy at the step's foot, from the terrace": {"PBEsol": -0.481, "r²SCAN+rVV10": -0.51, "RPBE": -0.369}, "adsorption energy at the step's foot": {"PBEsol": -3.873, "r²SCAN+rVV10": -3.95, "RPBE": -2.899}}, "agreement_between_methods": ["The barrier for hopping along the step's foot spans 0.142 eV among these 3 methods, or 36% of their mean size.", "The adsorption energy at the step's foot spans 1.051 eV among these 3 methods, or 29% of their mean size.", "Of descent by a hop and descent by exchange, descent by exchange is lower in PBEsol, r²SCAN+rVV10 and RPBE.", "They agree on the sign of each energy that more than one of them gives."], "rates_per_second": {"about": "At 25, 100, 250 and 400 °C, for crossing one copy of that saddle from the site that its barrier counts from, by transition-state theory with no tunnelling or recrossing. Every method takes PBEsol's prefactors, which treat the adatom alone, on a held slab, as a quantum harmonic oscillator. The prefactors haven't been checked against measurements, and an error of 0.1 eV in a barrier changes a rate 49-fold at 25 °C and 5.6-fold at 400 °C.", "hopping on the terrace": {"prefactor": "3.8e12, 3.8e12, 3.7e12, 3.7e12 (from vibrations of 3.8, 3.9 and 5.2 THz at the site, and 3.6 and 5.7 THz across the saddle)", "PBEsol": "5.1e1, 7.8e3, 2.4e6, 5.7e7", "r²SCAN+rVV10": "6.2e1, 9.1e3, 2.7e6, 6.3e7", "RPBE": "6.4e3, 3.7e5, 3.8e7, 4.9e8", "fastest_over_slowest": "1.2e2, 47, 16, 8.5"}, "hopping along the step's foot": {"prefactor": "3.8e12, 3.8e12, 3.8e12, 3.8e12 (from vibrations of 3.5, 4.2 and 5.3 THz at the site, and 3.7 and 5.6 THz across the saddle)", "PBEsol": "4.2e5, 1.0e7, 4.1e8, 3.1e9", "r²SCAN+rVV10": "6.2e4, 2.3e6, 1.4e8, 1.3e9", "RPBE": "1.5e7, 1.9e8, 3.2e9, 1.5e10", "fastest_over_slowest": "2.5e2, 83, 23, 12"}, "descending by a hop": {"prefactor": "4.3e12, 4.3e12, 4.2e12, 4.2e12 (from vibrations of 3.5, 3.9 and 5.1 THz at the site, and 3.0 and 5.4 THz across the saddle)", "PBEsol": "4.5e-2, 2.9e1, 4.6e4, 2.7e6", "r²SCAN+rVV10": "4.9e-2, 3.1e1, 4.8e4, 2.8e6", "RPBE": "4.9e2, 4.9e4, 9.2e6, 1.7e8", "fastest_over_slowest": "1.1e4, 1.7e3, 2.0e2, 62"}, "descending by exchange": {"prefactor": "3.8e12, 3.8e12, 3.7e12, 3.7e12 (assumed to be that for hopping on the terrace, so these rates may be tenfold off or more)", "PBEsol": "1.3e4, 6.4e5, 5.6e7, 6.6e8", "r²SCAN+rVV10": "8.7e4, 3.0e6, 1.7e8, 1.5e9", "RPBE": "2.3e5, 6.4e6, 2.9e8, 2.4e9", "fastest_over_slowest": "18, 10, 5.2, 3.6"}}, "sites_and_saddles_in_PBEsol": {"terrace site": {"nearest_neighbours_A": "1 Cu at 2.37, 2 Cu at 2.38, 1 Cu at 2.39", "distance_beyond_the_edge's_row_A": -3.75, "height_over_the_edge's_row_A": 1.67, "most_displaced_atom_of_the_slab": "Cu, by 0.05 Å", "adatom's_Bader_charge_e": -0.03, "adatom's_Hirshfeld_moment_muB_along_the_top_layer's": 0.0, "change_in_the_work_function_eV": -0.1, "atoms_around_the_adatom_A": "Cu 0.00 0.00 0.00; Cu -1.28 1.46 -1.36; Cu 1.29 -1.02 -1.72; Cu -1.27 -1.05 -1.72; Cu 1.29 1.51 -1.32; Cu 0.01 0.51 -3.29; Cu 0.01 -1.98 -3.66; Cu -2.52 0.51 -3.28; Cu 2.52 0.50 -3.28; Cu 0.00 3.00 -2.90"}, "saddle on the terrace": {"energy_over_the_terrace_site_eV": 0.643, "nearest_neighbours_A": "2 Cu at 2.29", "distance_beyond_the_edge's_row_A": -3.73, "height_over_the_edge's_row_A": 1.93, "most_displaced_atom_of_the_slab": "Cu, by 0.07 Å", "adatom's_Bader_charge_e": 0.0, "adatom's_Hirshfeld_moment_muB_along_the_top_layer's": 0.0, "change_in_the_work_function_eV": -0.16, "adatom's_rough_share_of_the_motion_along_the_path": 0.94, "atoms_around_the_adatom_A": "Cu 0.00 0.00 0.00; Cu 0.00 1.58 -1.65; Cu 0.00 -1.01 -2.05; Cu 2.49 1.44 -1.59; Cu -2.49 1.44 -1.60; Cu -2.50 -1.00 -1.96; Cu 2.49 -1.00 -1.97; Cu -1.27 0.54 -3.55; Cu 1.26 0.54 -3.56"}, "site at the brink": {"energy_over_the_terrace_site_eV": 0.006, "nearest_neighbours_A": "1 Cu at 2.36, 1 Cu at 2.40, 1 Cu at 2.41, 1 Mn at 2.45", "distance_beyond_the_edge's_row_A": -1.3, "height_over_the_edge's_row_A": 1.71, "most_displaced_atom_of_the_slab": "Cu, by 0.07 Å", "adatom's_Bader_charge_e": -0.12, "adatom's_Hirshfeld_moment_muB_along_the_top_layer's": -0.08, "change_in_the_work_function_eV": -0.05, "atoms_around_the_adatom_A": "Cu 0.00 0.00 0.00; Cu 1.23 -0.96 -1.77; Cu 1.17 1.54 -1.42; Cu -1.34 -0.98 -1.74; Mn -1.37 1.57 -1.29; Cu -0.09 0.60 -3.33; Cu -0.08 -1.90 -3.69; Cu 2.44 0.60 -3.31; Mn 3.69 1.52 -1.29"}, "saddle of the descent by a hop": {"energy_over_the_terrace_site_eV": 0.832, "nearest_neighbours_A": "1 Cu at 2.29, 1 Mn at 2.40", "distance_beyond_the_edge's_row_A": 0.64, "height_over_the_edge's_row_A": 1.97, "most_displaced_atom_of_the_slab": "Mn, by 0.04 Å", "adatom's_Bader_charge_e": -0.14, "adatom's_Hirshfeld_moment_muB_along_the_top_layer's": -0.08, "change_in_the_work_function_eV": -0.08, "adatom's_rough_share_of_the_motion_along_the_path": 0.98, "atoms_around_the_adatom_A": "Cu 0.00 0.00 0.00; Cu 1.01 -0.32 -2.02; Mn -1.52 -0.34 -1.83; Cu -0.27 1.25 -3.43; Cu 0.99 -2.79 -2.34; Mn 3.50 -0.34 -1.85; Cu -1.53 -2.85 -2.36; Cu -0.27 -1.28 -3.88"}, "saddle of the descent by exchange": {"energy_over_the_terrace_site_eV": 0.506, "nearest_neighbours_A": "1 Cu at 2.28, 1 Cu at 2.32, 1 Mn at 2.41, 1 Cu at 2.54", "distance_beyond_the_edge's_row_A": -0.95, "height_over_the_edge's_row_A": 1.26, "most_displaced_atom_of_the_slab": "Cu, by 1.07 Å, with its neighbours 1 Cu at 2.32, 2 Cu at 2.35, 1 Mn at 2.58, 1 Mn at 2.64 Å", "adatom's_Bader_charge_e": -0.14, "adatom's_Hirshfeld_moment_muB_along_the_top_layer's": -0.07, "change_in_the_work_function_eV": 0.07, "adatom's_rough_share_of_the_motion_along_the_path": 0.46, "atoms_around_the_adatom_A": "Cu 0.00 0.00 0.00; Cu 0.84 -1.55 -1.44; Cu 0.65 2.12 -0.68; Mn -1.84 1.27 -0.90; Cu -1.71 -1.33 -1.33; Cu -0.50 0.20 -2.83; Mn 3.02 1.09 -0.88; Cu 1.96 0.15 -2.92; Cu -0.61 2.75 -2.56; Cu 3.29 -1.40 -1.42; Cu -0.53 -2.32 -3.31; Cu 1.96 2.68 -2.56; Cu -3.03 0.19 -2.89"}, "site at the step's foot": {"energy_over_the_terrace_site_eV": -0.481, "nearest_neighbours_A": "1 Cu at 2.37, 1 Cu at 2.38, 1 Cu at 2.44, 2 Cu at 2.46", "distance_beyond_the_edge's_row_A": 2.46, "height_over_the_edge's_row_A": -0.02, "most_displaced_atom_of_the_slab": "Cu, by 0.07 Å", "adatom's_Bader_charge_e": -0.03, "adatom's_Hirshfeld_moment_muB_along_the_top_layer's": 0.0, "change_in_the_work_function_eV": -0.04, "atoms_around_the_adatom_A": "Cu 0.00 0.00 0.00; Cu 1.31 -0.88 -1.78; Cu -1.31 -0.88 -1.78; Cu 0.00 -2.42 -0.34; Cu -1.26 1.60 -1.37; Cu 1.26 1.61 -1.37; Cu 0.00 0.62 -3.35; Mn 2.51 -2.43 -0.16; Mn -2.51 -2.43 -0.16; Cu 0.00 -1.86 -3.73"}, "saddle along the step's foot": {"energy_over_the_terrace_site_eV": -0.07, "nearest_neighbours_A": "1 Cu at 2.27, 1 Cu at 2.47, 1 Mn at 2.52, 1 Cu at 2.57", "distance_beyond_the_edge's_row_A": 2.26, "height_over_the_edge's_row_A": 0.27, "most_displaced_atom_of_the_slab": "Cu, by 0.18 Å", "adatom's_Bader_charge_e": -0.07, "adatom's_Hirshfeld_moment_muB_along_the_top_layer's": -0.08, "change_in_the_work_function_eV": -0.03, "adatom's_rough_share_of_the_motion_along_the_path": 0.9, "atoms_around_the_adatom_A": "Cu 0.00 0.00 0.00; Cu -0.18 -0.66 -2.16; Cu -0.19 1.83 -1.64; Mn 1.10 -2.24 -0.41; Cu -1.39 -2.08 -0.57; Cu 2.33 -0.61 -1.95; Cu 2.31 1.83 -1.64; Cu -2.71 -0.60 -2.00; Cu -2.70 1.85 -1.67; Cu 1.09 0.87 -3.62; Cu -1.45 0.88 -3.62; Cu -0.17 -3.16 -2.45"}}, "clean_surface": {"work_function_eV": {"PBEsol": 4.39, "r²SCAN+rVV10": 4.32, "RPBE": 4.08}, "largest_Hirshfeld_moment_of_an_atom_muB": {"PBEsol": 4.14, "r²SCAN+rVV10": 4.47, "RPBE": 4.3}}, "free_atom": {"moment_muB": {"PBEsol": 1.0, "r²SCAN+rVV10": 1.0, "RPBE": 1.0}}, "run_times": ["r²SCAN+rVV10 relaxation of a bulk metal in the DFT code (1 atoms): 8 s on 8 vCPUs (AMD EPYC).", "r²SCAN+rVV10 relaxation of a clean slab (80 atoms): 882 s on 16 vCPUs (AMD EPYC).", "PBEsol relaxation of a bulk metal in the DFT code (1 atoms): 7 s on 8 vCPUs (AMD EPYC).", "PBEsol relaxation of a clean slab, 2 runs (80 atoms): 157 to 582 s each on 16 vCPUs (AMD EPYC).", "search for sites and paths on the learned potential PET-OMat-S v1.0.0 (81 atoms): 542 s on 8 vCPUs (AMD EPYC).", "PBEsol single points that steer the search in the DFT code, 23 runs (81 atoms): 121 to 256 s each on 16 vCPUs (AMD EPYC).", "search for sites and paths on the learned potential PET-OMat-S v1.0.0, corrected to the DFT points so far, 2 runs (81 atoms): 391 to 659 s each on 8 vCPUs (AMD EPYC).", "PBEsol points that settle a minimum, and its search for lower states, in the DFT code, 10 runs (81 atoms): 410 to 608 s each on 16 vCPUs (AMD EPYC).", "PBEsol points that settle a saddle, and its search for lower states, in the DFT code, 13 runs (81 atoms): 456 to 872 s each on 16 vCPUs (AMD EPYC).", "search for sites and paths on the learned potential PET-OMat-S v1.0.0, corrected to the DFT points so far, 5 runs (81 atoms): 183 to 299 s each on 16 vCPUs (AMD EPYC).", "PBEsol single point of a clean slab, with the search for lower states, in the DFT code (80 atoms): 716 s on 16 vCPUs (AMD EPYC).", "PBEsol states of a free atom in the DFT code (1 atoms): 11 s on 8 vCPUs (AMD EPYC).", "PBEsol single points for the adatom's vibrations in the DFT code, 6 runs (81 atoms): 383 to 624 s each on 16 vCPUs (AMD EPYC).", "r²SCAN+rVV10 single point of a clean slab, with the search for lower states, in the DFT code (80 atoms): 1,423 s on 16 vCPUs (AMD EPYC).", "r²SCAN+rVV10 states of a free atom in the DFT code (1 atoms): 30 s on 8 vCPUs (AMD EPYC).", "r²SCAN+rVV10 points that settle a minimum, and its search for lower states, in the DFT code, 3 runs (81 atoms): 686 to 885 s each on 16 vCPUs (AMD EPYC).", "r²SCAN+rVV10 points that settle a saddle, and its search for lower states, in the DFT code, 10 runs (81 atoms): 865 to 1,605 s each on 16 vCPUs (AMD EPYC).", "RPBE relaxation of a bulk metal in the DFT code (1 atoms): 6 s on 8 vCPUs (AMD EPYC).", "RPBE relaxation of a clean slab, 2 runs (80 atoms): 193 to 442 s each on 16 vCPUs (AMD EPYC).", "RPBE single point of a clean slab, with the search for lower states, in the DFT code (80 atoms): 823 s on 16 vCPUs (AMD EPYC).", "RPBE states of a free atom in the DFT code (1 atoms): 11 s on 8 vCPUs (AMD EPYC).", "RPBE points that settle a minimum, and its search for lower states, in the DFT code, 3 runs (81 atoms): 428 to 533 s each on 16 vCPUs (AMD EPYC).", "RPBE points that settle a saddle, and its search for lower states, in the DFT code, 10 runs (81 atoms): 508 to 905 s each on 16 vCPUs (AMD EPYC, Intel Xeon)."]}